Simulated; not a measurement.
{"material": "amorphous SiO₂/largely crystalline HfO₂ with an oxide layer of 50% Lu and 50% Mo", "family": "dipole layers between amorphous silica and largely crystalline hafnia", "design": {"dopant": "Lu", "codopant": "Mo", "share": 50}, "added_cations_1e14_per_cm2": {"Lu": 3.63, "Mo": 3.63}, "method": "Learned potentials made this structure. NEP89 quenched the two films, and PET-MAD relaxed them, and then, with every mass set to 25 u, melted the middle of the stack at 5000 K, held it at 3200 K for 4.5 ps, cooled it to 1400 K in 9 ps and then to 100 K, and relaxed it. r²SCAN at 500 eV (PAW, Γ point, dipole correction) then relaxed it for up to 12 steps, towards 0.12 eV/Å. Atoms tagged 0 stayed where the potentials put them, and those tagged 2 moved as one body. The undoped stacks' and crystalline oxides' values were calculated beforehand in the DFT code, with the same PAW files. A threshold shift is the vacuum step of a blank, which is the same stack with a layer of HfO₂, less this stack's.", "check_against_measurements": "This method missed its check: for six elements, differences between mean shifts were 0.32 V off, where 0.25 was allowed and predicting no change gives 0.44. That supports a large change's direction, and not its size. The other quantities are unchecked. No measured shift was compared for Lu. No measured shift was compared for Mo.", "limits": "There is no silicon channel, gate metal or fixed charge, and the layer was put at the interface by hand. The potentials have no explicit long-range electrostatics. PET-MAD's energies favour large dipoles more than r²SCAN's do, so it probably exaggerates differences between layers. The slab's free faces can set its gap. The melt's height is fixed by an assumed volume for each oxide, which the added thickness mostly repeats.", "note": "This is one small glass. Its step scatters from glass to glass by 0.6 to 1.2 V, depending on the layer, so only the mean of many is a prediction. A state's shares are as the DFT code divides it among the atoms, and another division would give other shares.", "zero_of_the_shifts": "The blank only adds HfO₂ to HfO₂, which should shift nothing, yet its vacuum step lies 0.26 ± 0.05 V from that of the stack with no layer, for an unknown cause. So the zero of these shifts is unsure by about that much, and those from the blank were mostly more negative than the measured ones. This layer's mean shift is negative from the blank and positive from the stack with no layer, so the calculation doesn't show which way it moves a threshold.", "threshold_shift_of_all_cells_V": {"mean": -0.122, "standard_error": 0.081, "cells": 127, "mean_from_the_stack_with_no_layer": 0.147}, "r2SCAN": {"vacuum_step_hafnia_less_silica_eV": -2.242, "slab_gap_eV": 1.885, "highest_filled_state_shares": {"Si": 0.02, "O": 0.86, "Hf": 0.0, "Mo": 0.0, "Lu": 0.11}, "lowest_empty_state_shares": {"Si": 0.01, "O": 0.41, "Hf": 0.02, "Mo": 0.55, "Lu": 0.01}, "threshold_shift_V": 0.641, "largest_force_left_eV_per_angstrom": 0.078, "dopants": {"Lu": {"effective_coordination_number": 5.32, "oxygen_bond_angstrom": 2.173, "share_of_its_oxygens_on_Si": 0.14, "share_of_its_oxygens_on_Hf": 0.71}, "Mo": {"effective_coordination_number": 4.1, "oxygen_bond_angstrom": 1.791, "share_of_its_oxygens_on_Si": 0.22, "share_of_its_oxygens_on_Hf": 0.5}}, "Si_O_Si_bridges": 44, "oxygens_on_one_Si": 8, "O_O_bonds": 0}, "structure_from_the_learned_potentials": {"cell_angstrom": [10.5, 10.5, 30.0], "elements": "Si Si Si Si O Si O O O O O O O O Si O Si O O O O Si Si O Si O Si Si O Si O Si O O Si O O Si Si O Si O O O Si O Si O O O O O O O O Si O O O Si O O O O O O Si O O O Si O O O O Hf Hf Hf O O Hf O Hf O Hf O O Hf O O Hf Hf O O Hf Hf O O Hf Hf O O O O Hf O O Hf O Hf O O Hf O O O O O O O Hf O O O O Hf Hf O O O O O Hf Hf O O O O O O O O Hf Hf O O O Mo O O Lu Mo Lu O O O O Lu O Mo O O O O O Mo O O O Lu", "tags": "10110101010010101001100110010000001010010001110011011111001011010101111012222222211112211112212111111122111221212121221211121121221112221212222211111111111111111111111111", "positions_angstrom": [[6.384, 0.684, 17.1], [0.029, 0.477, 6.269], [5.455, 1.27, 10.991], [2.033, 2.104, 10.022], [0.359, 4.674, 5.63], [9.705, 2.844, 10.979], [9.82, 3.483, 7.652], [9.472, 1.458, 11.755], [0.684, 6.24, 7.84], [4.617, 1.281, 12.323], [0.181, 1.954, 5.618], [3.672, 9.9, 7.922], [10.062, 7.423, 10.222], [10.15, 7.222, 5.641], [4.548, 3.762, 9.574], [7.643, 7.976, 5.719], [10.33, 6.157, 9.217], [6.54, 6.491, 7.517], [8.519, 3.264, 5.349], [5.048, 0.057, 9.977], [0.773, 9.071, 11.871], [5.299, 6.483, 8.529], [2.772, 0.63, 7.32], [2.275, 5.702, 19.021], [8.358, 0.328, 11.448], [7.267, 3.893, 7.572], [9.726, 9.904, 8.79], [0.778, 4.993, 11.76], [4.418, 3.445, 8.021], [9.18, 8.419, 6.146], [9.658, 9.838, 5.47], [4.358, 3.107, 6.45], [4.987, 6.878, 5.438], [2.139, 1.494, 8.548], [10.39, 7.7, 11.803], [1.559, 10.446, 6.478], [4.713, 3.991, 13.819], [0.732, 6.16, 6.21], [6.57, 6.749, 5.929], [5.16, 7.984, 9.178], [3.713, 6.039, 6.101], [9.44, 8.628, 7.765], [3.912, 6.239, 7.705], [5.538, 2.721, 10.251], [4.236, 9.32, 9.346], [4.543, 9.718, 14.62], [8.556, 4.02, 8.526], [9.779, 0.637, 7.714], [9.35, 4.29, 14.823], [6.914, 8.226, 14.391], [2.232, 6.563, 5.708], [0.549, 2.666, 10.133], [5.194, 5.283, 9.663], [8.138, 9.994, 12.802], [8.518, 3.208, 9.925], [8.358, 8.718, 13.745], [7.074, 5.351, 5.278], [8.817, 5.601, 8.85], [9.976, 4.057, 12.028], [9.993, 3.36, 6.041], [9.332, 9.046, 14.979], [2.106, 0.821, 11.043], [3.708, 4.437, 5.753], [0.72, 9.781, 9.374], [3.584, 1.677, 6.361], [0.731, 6.464, 12.429], [7.146, 3.866, 5.947], [3.083, 3.339, 10.203], [2.983, 8.938, 10.323], [8.716, 10.044, 10.051], [1.657, 9.794, 10.692], [5.812, 2.971, 5.717], [2.417, 3.107, 18.826], [0.686, 6.629, 24.669], [7.69, 6.628, 24.662], [4.19, 0.01, 23.191], [5.939, 2.674, 24.292], [7.689, 0.011, 23.193], [5.939, 4.145, 22.899], [9.441, 6.673, 22.706], [9.438, 2.674, 24.298], [3.884, 4.919, 17.339], [4.162, 9.408, 19.26], [5.923, 8.403, 19.188], [3.105, 6.854, 17.062], [5.94, 6.672, 22.706], [9.44, 4.145, 22.907], [0.727, 4.324, 19.362], [7.814, 7.993, 20.83], [4.132, 5.54, 20.984], [10.06, 8.247, 16.622], [7.69, 5.259, 23.188], [7.685, 3.822, 24.719], [0.704, 5.503, 21.057], [0.689, 5.261, 23.194], [7.493, 4.387, 19.299], [4.146, 2.804, 20.773], [9.455, 0.318, 19.166], [4.207, 4.337, 19.274], [2.465, 1.678, 20.544], [9.888, 2.647, 18.686], [2.511, 5.427, 15.252], [2.436, 1.425, 22.709], [2.438, 9.398, 22.908], [9.495, 1.656, 20.675], [0.721, 0.328, 21.07], [1.324, 7.513, 16.504], [0.687, 0.012, 23.194], [5.941, 1.422, 22.708], [5.937, 6.995, 20.637], [2.435, 6.676, 22.71], [7.636, 5.516, 21.05], [4.189, 5.26, 23.19], [5.92, 5.667, 19.106], [4.191, 6.626, 24.664], [3.845, 6.477, 12.924], [9.438, 9.396, 22.902], [4.19, 3.819, 24.717], [2.558, 0.309, 19.079], [5.94, 9.394, 22.902], [5.924, 1.698, 20.546], [7.619, 0.339, 21.03], [7.817, 2.828, 20.569], [0.688, 1.379, 24.669], [4.113, 8.091, 20.854], [9.456, 6.863, 20.578], [2.439, 2.673, 24.294], [6.0, 0.511, 18.715], [7.688, 9.07, 24.719], [0.686, 9.071, 24.72], [9.488, 8.19, 18.629], [0.645, 8.007, 20.77], [2.409, 6.945, 20.628], [2.438, 7.924, 24.296], [4.19, 9.068, 24.718], [0.689, 3.822, 24.722], [4.634, 6.989, 15.501], [7.689, 1.379, 24.668], [0.158, 2.232, 16.249], [4.188, 1.377, 24.663], [2.439, 4.146, 22.905], [9.438, 1.425, 22.712], [5.939, 7.922, 24.292], [9.438, 7.923, 24.292], [4.362, 0.271, 20.931], [9.045, 7.674, 12.71], [2.724, 2.403, 14.988], [9.314, 4.874, 16.39], [8.907, 6.616, 16.285], [0.473, 4.626, 17.17], [4.481, 1.794, 14.3], [5.427, 8.583, 15.518], [2.331, 3.572, 16.527], [2.074, 4.312, 12.477], [0.17, 10.233, 17.134], [9.398, 5.348, 19.175], [2.548, 8.163, 18.89], [7.72, 9.449, 19.347], [0.71, 2.849, 20.789], [9.759, 1.317, 17.382], [0.803, 5.237, 10.152], [6.642, 9.611, 16.67], [4.263, 8.642, 17.178], [5.473, 1.536, 16.175], [7.01, 1.092, 11.261], [3.326, 5.058, 13.653], [7.965, 4.086, 17.256], [5.86, 3.137, 19.023], [7.994, 1.197, 16.995], [0.802, 9.546, 19.322]]}, "structure_after_r2SCAN": {"cell_angstrom": [10.5, 10.5, 30.0], "elements": "Si Si Si Si O Si O O O O O O O O Si O Si O O O O Si Si O Si O Si Si O Si O Si O O Si O O Si Si O Si O O O Si O Si O O O O O O O O Si O O O Si O O O O O O Si O O O Si O O O O Hf Hf Hf O O Hf O Hf O Hf O O Hf O O Hf Hf O O Hf Hf O O Hf Hf O O O O Hf O O Hf O Hf O O Hf O O O O O O O Hf O O O O Hf Hf O O O O O Hf Hf O O O O O O O O Hf Hf O O O Mo O O Lu Mo Lu O O O O Lu O Mo O O O O O Mo O O O Lu", "tags": "10110101010010101001100110010000001010010001110011011111001011010101111012222222211112211112212111111122111221212121221211121121221112221212222211111111111111111111111111", "positions_angstrom": [[6.781, 0.837, 17.046], [0.029, 0.477, 6.269], [5.489, 1.261, 10.958], [2.06, 2.114, 10.02], [0.359, 4.674, 5.63], [9.738, 2.884, 10.964], [9.82, 3.483, 7.652], [9.509, 1.505, 11.744], [0.684, 6.24, 7.84], [4.599, 1.294, 12.259], [0.181, 1.954, 5.618], [3.672, 9.9, 7.922], [10.086, 7.417, 10.225], [10.15, 7.222, 5.641], [4.59, 3.751, 9.565], [7.643, 7.976, 5.719], [10.338, 6.15, 9.214], [6.54, 6.491, 7.517], [8.519, 3.264, 5.349], [5.12, 0.048, 9.94], [0.832, 9.067, 11.87], [5.299, 6.483, 8.529], [2.772, 0.63, 7.32], [2.685, 5.796, 19.034], [8.41, 0.365, 11.458], [7.267, 3.893, 7.572], [9.726, 9.904, 8.79], [0.827, 4.991, 11.748], [4.418, 3.445, 8.021], [9.18, 8.419, 6.146], [9.658, 9.838, 5.47], [4.358, 3.107, 6.45], [4.987, 6.878, 5.438], [2.139, 1.494, 8.548], [10.472, 7.69, 11.787], [1.559, 10.446, 6.478], [4.928, 4.008, 13.573], [0.732, 6.16, 6.21], [6.57, 6.749, 5.929], [5.17, 7.985, 9.171], [3.713, 6.039, 6.101], [9.44, 8.628, 7.765], [3.912, 6.239, 7.705], [5.604, 2.699, 10.202], [4.265, 9.326, 9.332], [4.898, 9.988, 14.623], [8.556, 4.02, 8.526], [9.779, 0.637, 7.714], [9.803, 4.402, 14.828], [7.15, 8.279, 14.426], [2.232, 6.563, 5.708], [0.589, 2.712, 10.131], [5.215, 5.277, 9.659], [8.313, 10.045, 12.838], [8.533, 3.208, 9.924], [8.576, 8.772, 13.758], [7.074, 5.351, 5.278], [8.817, 5.601, 8.85], [9.991, 4.103, 12.012], [9.993, 3.36, 6.041], [9.587, 9.107, 14.963], [2.098, 0.833, 11.039], [3.708, 4.437, 5.753], [0.722, 9.773, 9.377], [3.584, 1.677, 6.361], [0.822, 6.463, 12.416], [7.146, 3.866, 5.947], [3.14, 3.32, 10.219], [3.018, 8.967, 10.322], [8.726, 10.074, 10.059], [1.681, 9.805, 10.678], [5.812, 2.971, 5.717], [2.847, 3.217, 18.818], [1.107, 6.762, 24.637], [8.111, 6.762, 24.63], [4.61, 0.143, 23.159], [6.36, 2.808, 24.26], [8.11, 0.145, 23.161], [6.36, 4.278, 22.867], [9.862, 6.807, 22.674], [9.859, 2.808, 24.266], [4.292, 5.078, 17.32], [4.554, 9.519, 19.239], [6.321, 8.535, 19.166], [3.47, 6.963, 16.986], [6.361, 6.806, 22.674], [9.861, 4.279, 22.876], [1.146, 4.44, 19.346], [8.228, 8.118, 20.791], [4.554, 5.674, 20.964], [10.429, 8.354, 16.57], [8.11, 5.393, 23.157], [8.106, 3.956, 24.687], [1.104, 5.629, 21.038], [1.11, 5.395, 23.162], [7.896, 4.515, 19.261], [4.564, 2.934, 20.759], [9.843, 0.436, 19.111], [4.617, 4.476, 19.259], [2.89, 1.809, 20.508], [10.367, 2.724, 18.649], [2.852, 5.424, 15.211], [2.857, 1.559, 22.677], [2.859, 9.531, 22.876], [9.925, 1.769, 20.632], [1.133, 0.448, 21.026], [1.692, 7.622, 16.442], [1.108, 0.146, 23.163], [6.362, 1.556, 22.677], [6.349, 7.127, 20.61], [2.856, 6.81, 22.679], [8.053, 5.638, 21.019], [4.61, 5.394, 23.158], [6.339, 5.805, 19.077], [4.612, 6.76, 24.632], [3.903, 6.423, 12.782], [9.859, 9.53, 22.871], [4.611, 3.953, 24.685], [2.971, 0.43, 19.048], [6.361, 9.528, 22.87], [6.348, 1.825, 20.511], [8.039, 0.461, 21.003], [8.257, 2.947, 20.502], [1.109, 1.513, 24.638], [4.511, 8.219, 20.832], [9.864, 6.983, 20.542], [2.86, 2.807, 24.263], [6.438, 0.664, 18.673], [8.108, 9.204, 24.687], [1.107, 9.205, 24.688], [9.892, 8.313, 18.581], [1.042, 8.131, 20.74], [2.806, 7.07, 20.603], [2.859, 8.058, 24.264], [4.61, 9.202, 24.686], [1.11, 3.956, 24.69], [4.784, 7.22, 15.353], [8.11, 1.513, 24.636], [0.544, 2.361, 16.207], [4.609, 1.511, 24.632], [2.86, 4.28, 22.874], [9.859, 1.559, 22.68], [6.36, 8.056, 24.26], [9.859, 8.057, 24.26], [4.782, 0.402, 20.895], [9.153, 7.678, 12.727], [3.086, 2.493, 14.957], [9.754, 4.951, 16.406], [9.321, 6.681, 16.308], [0.925, 4.743, 17.177], [4.822, 1.855, 14.225], [5.693, 8.757, 15.492], [2.752, 3.647, 16.523], [2.095, 4.267, 12.483], [0.576, 10.333, 17.079], [9.816, 5.457, 19.142], [2.933, 8.273, 18.861], [8.127, 9.575, 19.301], [1.13, 2.976, 20.78], [10.165, 1.416, 17.327], [0.837, 5.246, 10.142], [6.963, 9.758, 16.617], [4.634, 8.756, 17.175], [5.858, 1.728, 16.16], [7.018, 1.074, 11.369], [3.47, 4.992, 13.535], [8.383, 4.158, 17.243], [6.265, 3.275, 19.013], [8.4, 1.317, 16.919], [1.204, 9.661, 19.274]]}, "run_times": ["melt and quench of 2 cells with the learned potential PET-MAD, 64 runs (170 atoms): 2,502 to 6,261 s each on 4 vCPUs (AMD EPYC, Intel Xeon).", "r²SCAN relaxation, 128 runs (170 atoms): 121 to 1,230 s each on 16 vCPUs (AMD EPYC, Intel Xeon).", "HSE06 single point, 4 runs (170 atoms): 420 to 879 s each on 16 vCPUs (AMD EPYC)."]}